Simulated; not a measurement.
{"material": "amorphous SiO₂/largely crystalline HfO₂ with an oxide layer of 50% Sr and 50% V", "family": "dipole layers between amorphous silica and largely crystalline hafnia", "design": {"dopant": "V", "codopant": "Sr", "share": 50}, "added_cations_1e14_per_cm2": {"Sr": 3.63, "V": 3.63}, "method": "Learned potentials made this structure. NEP89 quenched the two films, and PET-MAD relaxed them, and then, with every mass set to 25 u, melted the middle of the stack at 5000 K, held it at 3200 K for 4.5 ps, cooled it to 1400 K in 9 ps and then to 100 K, and relaxed it. r²SCAN at 500 eV (PAW, Γ point, dipole correction) then relaxed it for up to 12 steps, towards 0.12 eV/Å. Atoms tagged 0 stayed where the potentials put them, and those tagged 2 moved as one body. The undoped stacks' and crystalline oxides' values were calculated beforehand in the DFT code, with the same PAW files. A threshold shift is the vacuum step of a blank, which is the same stack with a layer of HfO₂, less this stack's.", "check_against_measurements": "This method missed its check: for six elements, differences between mean shifts were 0.32 V off, where 0.25 was allowed and predicting no change gives 0.44. That supports a large change's direction, and not its size. The other quantities are unchecked. Measured with Sr alone, in other stacks: the most negative of five caps of unknown dose (Kirsch et al., Applied Physics Letters, 2008), whose shifts were 0.25 to 0.6 V in size (Sivasubramani et al., VLSI Symposium 2007). No measured shift was compared for V.", "limits": "There is no silicon channel, gate metal or fixed charge, and the layer was put at the interface by hand. The potentials have no explicit long-range electrostatics. PET-MAD's energies favour large dipoles more than r²SCAN's do, so it probably exaggerates differences between layers. The slab's free faces can set its gap. The melt's height is fixed by an assumed volume for each oxide, which the added thickness mostly repeats.", "note": "This is one small glass. Its step scatters from glass to glass by 0.6 to 1.2 V, depending on the layer, so only the mean of many is a prediction. A state's shares are as the DFT code divides it among the atoms, and another division would give other shares.", "zero_of_the_shifts": "The blank only adds HfO₂ to HfO₂, which should shift nothing, yet its vacuum step lies 0.26 ± 0.05 V from that of the stack with no layer, for an unknown cause. So the zero of these shifts is unsure by about that much, and those from the blank were mostly more negative than the measured ones.", "threshold_shift_of_all_cells_V": {"mean": -0.648, "standard_error": 0.08, "cells": 126, "mean_from_the_stack_with_no_layer": -0.387}, "r2SCAN": {"vacuum_step_hafnia_less_silica_eV": -1.274, "slab_gap_eV": 2.229, "highest_filled_state_shares": {"Si": 0.0, "O": 0.95, "Hf": 0.05, "V": 0.0, "Sr": 0.0}, "lowest_empty_state_shares": {"Si": 0.0, "O": 0.27, "Hf": 0.03, "V": 0.7, "Sr": 0.01}, "threshold_shift_V": -0.331, "largest_force_left_eV_per_angstrom": 0.082, "dopants": {"Sr": {"effective_coordination_number": 5.1, "oxygen_bond_angstrom": 2.498, "share_of_its_oxygens_on_Si": 0.45, "share_of_its_oxygens_on_Hf": 0.5}, "V": {"effective_coordination_number": 3.8, "oxygen_bond_angstrom": 1.711, "share_of_its_oxygens_on_Si": 0.25, "share_of_its_oxygens_on_Hf": 0.5}}, "Si_O_Si_bridges": 43, "oxygens_on_one_Si": 10, "O_O_bonds": 0}, "structure_from_the_learned_potentials": {"cell_angstrom": [10.5, 10.5, 30.0], "elements": "Si Si O O Si O O Si O Si Si Si O O O O Si Si O O O O Si O O O O O Si O Si O O O O O Si O Si O Si O O O O O O O O O Si O Si Si Si Si O Si O O O O O Si Si O O O O O O Si O Hf O Hf O O O O O O O O O Hf O Hf Hf O O O O O O Hf Hf O Hf Hf O O O O O O Hf Hf O Hf Hf Hf O O Hf O Hf O O Hf O Hf O O Hf Hf O Hf O O O O O O Hf O O O O Hf O Hf O O O V O Sr O O O O O O V Sr O O V Sr O O O V Sr O", "tags": "0110000100011010001011010101101001010110101110000001011100011110110101012221211111212112122112121111211222211121222122222222121122211122112211111111111111111111111111", "positions_angstrom": [[4.136, 7.156, 6.522], [8.843, 10.07, 12.971], [5.741, 4.351, 11.109], [8.192, 3.64, 8.84], [0.783, 10.255, 6.174], [3.46, 0.611, 9.206], [5.888, 6.121, 8.741], [3.625, 6.431, 11.664], [10.328, 5.417, 8.119], [1.398, 2.364, 6.668], [1.23, 7.497, 6.093], [4.742, 7.224, 14.236], [9.168, 9.807, 11.405], [1.045, 3.868, 6.244], [3.897, 2.594, 10.698], [9.166, 0.664, 9.039], [3.33, 0.616, 7.599], [4.938, 7.411, 9.138], [3.785, 8.532, 14.33], [4.761, 0.127, 7.06], [7.231, 10.463, 12.833], [2.42, 0.4, 14.602], [5.347, 4.935, 7.719], [2.804, 0.623, 11.829], [4.253, 4.158, 8.628], [4.679, 6.42, 12.844], [7.31, 9.97, 7.275], [0.899, 6.215, 10.257], [10.39, 9.271, 10.508], [4.71, 5.647, 6.403], [8.486, 3.021, 10.349], [0.608, 2.029, 8.049], [0.932, 1.259, 5.539], [0.791, 0.053, 9.986], [3.703, 7.352, 8.081], [6.61, 4.594, 13.863], [5.804, 9.42, 7.343], [5.322, 0.422, 11.128], [3.536, 9.868, 15.286], [8.168, 1.87, 6.894], [0.044, 1.379, 9.418], [9.794, 10.191, 6.77], [9.94, 0.161, 17.006], [7.509, 1.727, 10.614], [3.317, 5.084, 10.861], [0.265, 6.257, 5.65], [1.03, 7.616, 7.723], [5.348, 8.243, 6.275], [2.071, 10.156, 7.192], [5.714, 8.797, 8.847], [7.937, 3.423, 7.267], [10.067, 2.568, 10.413], [8.584, 0.428, 7.517], [3.874, 0.995, 10.695], [4.367, 4.038, 10.278], [0.842, 6.899, 11.733], [6.418, 3.913, 7.09], [10.377, 4.962, 6.557], [2.784, 7.264, 5.665], [4.257, 7.483, 10.594], [4.944, 0.091, 15.57], [8.162, 4.007, 11.612], [6.354, 2.367, 12.773], [0.256, 6.779, 8.888], [6.628, 1.075, 11.808], [0.842, 8.503, 11.561], [2.973, 2.084, 6.969], [9.875, 8.093, 9.464], [0.846, 8.879, 5.323], [10.08, 6.349, 12.596], [8.918, 4.305, 6.312], [6.701, 3.948, 12.389], [3.559, 0.351, 24.613], [10.179, 7.348, 23.15], [6.045, 2.099, 22.849], [0.617, 7.031, 19.448], [6.043, 5.598, 22.857], [6.304, 7.503, 14.435], [7.044, 2.121, 18.847], [8.614, 6.074, 15.147], [1.966, 2.576, 19.68], [4.77, 7.333, 20.948], [0.794, 9.097, 22.857], [9.779, 5.512, 18.972], [0.792, 5.599, 22.863], [1.117, 9.636, 17.707], [9.914, 3.798, 20.928], [2.266, 2.1, 24.241], [8.875, 9.222, 20.595], [8.808, 3.848, 24.618], [8.768, 2.104, 22.654], [2.721, 9.333, 16.569], [6.172, 4.254, 16.987], [3.521, 2.106, 22.657], [9.772, 7.241, 21.044], [10.179, 3.849, 23.146], [8.566, 2.059, 20.576], [0.492, 7.288, 14.943], [0.475, 3.81, 18.816], [5.951, 3.953, 19.087], [6.044, 9.098, 22.854], [1.803, 5.245, 19.488], [4.464, 1.818, 18.613], [3.52, 9.097, 22.661], [3.557, 3.848, 24.616], [8.766, 5.598, 22.661], [2.265, 5.597, 24.246], [5.981, 7.313, 18.841], [7.362, 3.716, 20.737], [3.63, 9.038, 20.56], [2.265, 9.097, 24.245], [6.588, 5.771, 15.672], [8.808, 0.351, 24.608], [8.806, 7.348, 24.62], [7.514, 9.097, 24.242], [4.687, 4.059, 20.766], [10.182, 0.349, 23.141], [6.366, 3.847, 24.667], [3.516, 5.598, 22.66], [7.516, 2.1, 24.238], [3.556, 7.348, 24.614], [4.932, 0.349, 23.143], [6.369, 0.35, 24.667], [1.116, 3.847, 24.673], [3.511, 5.667, 20.484], [7.514, 5.597, 24.244], [6.69, 7.297, 17.036], [5.917, 0.4, 19.315], [1.119, 0.35, 24.668], [1.116, 7.351, 24.677], [6.366, 7.349, 24.67], [1.207, 7.612, 17.666], [2.239, 7.546, 20.522], [9.912, 0.475, 21.064], [4.928, 3.848, 23.142], [8.768, 9.095, 22.659], [4.907, 9.119, 18.909], [9.575, 2.174, 18.72], [0.794, 2.1, 22.854], [4.929, 7.346, 23.144], [7.052, 5.61, 19.279], [8.554, 5.387, 20.593], [2.329, 10.23, 19.361], [7.45, 0.299, 20.607], [4.726, 0.222, 20.966], [2.76, 1.408, 18.812], [10.304, 8.975, 19.195], [7.076, 9.368, 15.563], [2.242, 6.664, 12.474], [3.849, 2.584, 13.771], [7.404, 8.101, 19.954], [0.862, 3.988, 16.964], [4.477, 6.118, 15.421], [4.543, 5.763, 18.762], [8.544, 1.104, 17.581], [2.166, 5.962, 16.219], [1.275, 2.575, 13.314], [8.095, 1.851, 16.199], [2.603, 1.622, 13.307], [0.169, 2.045, 15.351], [8.829, 8.619, 13.805], [9.579, 0.624, 13.849], [7.414, 10.309, 17.879], [9.592, 7.05, 14.161], [5.688, 2.44, 15.276], [1.916, 1.296, 17.389]]}, "structure_after_r2SCAN": {"cell_angstrom": [10.5, 10.5, 30.0], "elements": "Si Si O O Si O O Si O Si Si Si O O O O Si Si O O O O Si O O O O O Si O Si O O O O O Si O Si O Si O O O O O O O O O Si O Si Si Si Si O Si O O O O O Si Si O O O O O O Si O Hf O Hf O O O O O O O O O Hf O Hf Hf O O O O O O Hf Hf O Hf Hf O O O O O O Hf Hf O Hf Hf Hf O O Hf O Hf O O Hf O Hf O O Hf Hf O Hf O O O O O O Hf O O O O Hf O Hf O O O V O Sr O O O O O O V Sr O O V Sr O O O V Sr O", "tags": "0110000100011010001011010101101001010110101110000001011100011110110101012221211111212112122112121111211222211121222122222222121122211122112211111111111111111111111111", "positions_angstrom": [[4.136, 7.156, 6.522], [8.883, 10.095, 12.964], [5.757, 4.322, 11.106], [8.192, 3.64, 8.84], [0.783, 10.255, 6.174], [3.46, 0.611, 9.206], [5.888, 6.121, 8.741], [3.666, 6.442, 11.674], [10.328, 5.417, 8.119], [1.398, 2.364, 6.668], [1.23, 7.497, 6.093], [4.848, 7.251, 14.218], [9.228, 9.814, 11.412], [1.045, 3.868, 6.244], [3.868, 2.6, 10.696], [9.166, 0.664, 9.039], [3.33, 0.616, 7.599], [4.938, 7.411, 9.138], [3.901, 8.563, 14.311], [4.761, 0.127, 7.06], [7.269, 10.462, 12.811], [2.502, 0.392, 14.61], [5.347, 4.935, 7.719], [2.837, 0.596, 11.833], [4.253, 4.158, 8.628], [4.747, 6.445, 12.828], [7.31, 9.97, 7.275], [0.935, 6.22, 10.244], [10.429, 9.27, 10.498], [4.71, 5.647, 6.403], [8.51, 3.033, 10.342], [0.608, 2.029, 8.049], [0.932, 1.259, 5.539], [0.808, 0.057, 9.966], [3.703, 7.352, 8.081], [6.665, 4.611, 13.856], [5.804, 9.42, 7.343], [5.349, 0.464, 11.119], [3.633, 9.876, 15.293], [8.168, 1.87, 6.894], [0.047, 1.378, 9.413], [9.794, 10.191, 6.77], [10.032, 0.204, 17.013], [7.543, 1.738, 10.612], [3.35, 5.095, 10.875], [0.265, 6.257, 5.65], [1.03, 7.616, 7.723], [5.348, 8.243, 6.275], [2.071, 10.156, 7.192], [5.714, 8.797, 8.847], [7.937, 3.423, 7.267], [10.085, 2.572, 10.41], [8.584, 0.428, 7.517], [3.886, 1.001, 10.69], [4.375, 4.033, 10.279], [0.897, 6.909, 11.718], [6.418, 3.913, 7.09], [10.377, 4.962, 6.557], [2.784, 7.264, 5.665], [4.26, 7.498, 10.591], [5.035, 0.114, 15.572], [8.195, 4.028, 11.599], [6.43, 2.375, 12.784], [0.256, 6.779, 8.888], [6.664, 1.089, 11.804], [0.909, 8.507, 11.527], [2.973, 2.084, 6.969], [9.881, 8.086, 9.476], [0.846, 8.879, 5.323], [10.128, 6.378, 12.59], [8.918, 4.305, 6.312], [6.74, 3.959, 12.382], [3.692, 0.389, 24.62], [10.312, 7.386, 23.156], [6.178, 2.137, 22.856], [0.752, 7.059, 19.445], [6.176, 5.636, 22.863], [6.41, 7.522, 14.411], [7.158, 2.158, 18.852], [8.708, 6.094, 15.145], [2.084, 2.593, 19.666], [4.909, 7.373, 20.957], [0.927, 9.135, 22.864], [9.911, 5.542, 18.965], [0.925, 5.637, 22.87], [1.221, 9.658, 17.698], [10.053, 3.835, 20.935], [2.399, 2.137, 24.248], [9.017, 9.262, 20.601], [8.941, 3.885, 24.625], [8.902, 2.142, 22.661], [2.846, 9.311, 16.578], [6.284, 4.294, 16.992], [3.654, 2.144, 22.664], [9.908, 7.277, 21.045], [10.312, 3.887, 23.153], [8.701, 2.092, 20.588], [0.564, 7.338, 14.921], [0.61, 3.842, 18.812], [6.097, 4.012, 19.118], [6.177, 9.136, 22.861], [1.932, 5.273, 19.503], [4.565, 1.794, 18.58], [3.653, 9.135, 22.668], [3.69, 3.886, 24.623], [8.899, 5.636, 22.668], [2.398, 5.635, 24.253], [6.111, 7.358, 18.844], [7.506, 3.757, 20.737], [3.763, 9.071, 20.564], [2.398, 9.135, 24.251], [6.68, 5.796, 15.673], [8.941, 0.389, 24.615], [8.939, 7.386, 24.626], [7.647, 9.135, 24.249], [4.821, 4.097, 20.768], [10.315, 0.387, 23.148], [6.5, 3.885, 24.674], [3.649, 5.636, 22.666], [7.649, 2.137, 24.245], [3.689, 7.386, 24.621], [5.065, 0.387, 23.15], [6.502, 0.388, 24.674], [1.249, 3.885, 24.68], [3.641, 5.71, 20.489], [7.647, 5.635, 24.251], [6.794, 7.332, 17.025], [6.042, 0.43, 19.324], [1.252, 0.388, 24.674], [1.249, 7.388, 24.684], [6.499, 7.387, 24.677], [1.312, 7.628, 17.66], [2.38, 7.579, 20.509], [10.052, 0.517, 21.057], [5.061, 3.886, 23.149], [8.901, 9.133, 22.666], [5.031, 9.152, 18.916], [9.682, 2.236, 18.71], [0.927, 2.138, 22.861], [5.062, 7.384, 23.15], [7.191, 5.671, 19.312], [8.71, 5.422, 20.6], [2.44, 10.244, 19.361], [7.589, 0.342, 20.609], [4.856, 0.256, 20.972], [2.868, 1.411, 18.8], [10.433, 9.005, 19.188], [7.154, 9.396, 15.577], [2.283, 6.666, 12.483], [3.952, 2.539, 13.739], [7.534, 8.187, 19.922], [1.01, 4.009, 16.964], [4.581, 6.145, 15.402], [4.675, 5.812, 18.779], [8.642, 1.162, 17.583], [2.266, 6.016, 16.191], [1.369, 2.588, 13.336], [8.203, 1.918, 16.2], [2.675, 1.604, 13.311], [0.227, 2.09, 15.345], [8.895, 8.65, 13.811], [9.604, 0.664, 13.838], [7.503, 10.363, 17.853], [9.66, 7.086, 14.153], [5.782, 2.459, 15.281], [2.014, 1.281, 17.376]]}, "run_times": ["melt and quench of 2 cells with the learned potential PET-MAD, 64 runs (166 atoms): 2,007 to 5,670 s each on 4 vCPUs (AMD EPYC, Intel Xeon).", "r²SCAN relaxation, 128 runs (166 atoms): 115 to 1,144 s each on 16 vCPUs (AMD EPYC, Intel Xeon).", "HSE06 single point, 4 runs (166 atoms): 723 to 1,045 s each on 16 vCPUs (AMD EPYC, Intel Xeon)."]}